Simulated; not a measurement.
{"fragment": "RuF3", "formula": "RuF3", "covered_by": "F*, 12 in the cell, or 11.2 a nm²", "face": "RuAl(100)", "about": "Part of a network of reactions for the thermal atomic layer deposition of RuAl on itself. The slab was cut from the crystal at rev-vdW-DF2's lattice (a = 2.993 Å), and is 8.8 Å thick, with its lowest 57% of atoms held and Al outermost. In rev-vdW-DF2 it had the lowest surface energy of 8 endings of 5 low-index faces that aren't polar, each in its smallest cell, at chemical potentials midway between those of the film's equilibria with its two neighbouring solids. In rev-vdW-DF2's tests of this slab with Cl, CO and an adatom, a finer k-mesh than the energies' moved an energy of adsorption by up to 0.02 eV (0.9%), a wider cell (where the site was the same) by 0.02 eV (0.9%), and more held layers by 0.02 eV (1.2%), where the percentages are of those energies' mean size.", "method": "Plane-wave PAW DFT in our DFT code. rev-vdW-DF2 made the structures and vibrations, from starts that learned potentials proposed, and r²SCAN+rVV10, optB88-vdW and RPBE are single points on those structures. optB88-vdW is close kin to rev-vdW-DF2, so their agreement shows little. RPBE has no dispersion, so it binds large fragments too weakly, to the slab and to each other. A star marks what is adsorbed. Energies are electronic, with no zero-point energy unless they say so. PET-MAD ran with D3 dispersion. The slab is Al48Ru36, with its lowest 48 atoms held, in a cell of 1.07 nm² by 25 Å, with a dipole correction. Its k-mesh is 2×2 shifted for structures and 3×3 for energies, which are extrapolated from a Gaussian smearing of 0.2 eV. Each energy had a search for lower electronic states. rev-vdW-DF2's also tested for a magnet, and the other methods have spin only where it found one. In a bond or a structure the slab's atoms are marked (s) and the layer's (l), and z is from the slab's highest atom under the layer alone. Atoms count as bonded within 1.22 times the sum of their covalent radii plus 0.1 Å, and hollows of different stacking aren't told apart. Wavenumbers are with the slab held still, so by the reduced mass the stretch of a bond to one of its atoms is too low, by up to about half where that atom is much the lighter. The layer is held still too, so the stretch of a heavy atom's bond to one of its light atoms can be several times too low. The layer's copies are spectators, and whatever the equation names is added to them. Every structure has that same count, which stay whole on the slab but are arranged anew, and its energy is taken against the layer alone, as its own search arranged it, which needn't be the lowest way. What is added can squeeze the spectators into the rest of a small cell, which can cost more than on a wide face at this coverage. Only a metal atom that is added, bare or in a complex, may bond to spectators, and not if one of its ligands is their like. Any other bond to one counts as another species, and so as another step. Whether such a layer would form, or last at a process's temperature, isn't tested here.", "the_layer_alone_in_rev-vdW-DF2": {"copies_by_their_bonds": {"F to 2 Al": 9, "F to 1 Al": 3}, "it_rebuilds_the_face": "It moves atoms of the slab by up to about 0.9 Å."}, "known_errors": ["Against 9 binding energies of H, O and small molecules on Ru, Rh and Ir, derived from measurements, the mean absolute error was 0.33 eV (29% of the mean size) in rev-vdW-DF2, 0.49 (43%) in r²SCAN+rVV10, 0.33 (29%) in optB88-vdW and 0.29 (25%) in RPBE. In rev-vdW-DF2, all of them were too strong. RPBE's error is mostly that of NH₃ and two alkanes, which it binds too weakly or not at all. In rev-vdW-DF2, 7 differences between them of over 0.2 eV (0.61 on average) were 25% off, and 100% had the right sign. So rev-vdW-DF2 missed our pass mark (0.2 eV and 25%, with differences under 50% off and 85% right in sign). Trends between faces are barely tested. No measured case had a halogen, a precursor or a large ligand, or was on Mo or a compound.", "In all 26 whole reactions that were checked against tabulated enthalpies (of metal halides, carbonyls and RuO₄), all four methods put the way from the gaseous precursor to the film too far uphill, by a mean 1.6 to 1.9 eV a molecule (47% to 57% of the mean size). Their spread doesn't show this error, and how it's shared among the steps is unknown.", "That check is of clean faces. Among spectators only two values were checked, water's binding among O on Ru and CO's barrier to burning among O on Rh (with 0.44 of a layer, against the measured 0.5), and the mean absolute error was 0.18 eV (20% of the mean size) in rev-vdW-DF2, 0.33 (37%) in r²SCAN+rVV10, 0.18 (21%) in optB88-vdW and 0.27 (30%) in RPBE. These are too few for a pass.", "A lower arrangement may exist. A fragment that is no step's reactant has seldom had such a start.", "Of 161 random states and tops on covered faces, a search twice as long from another seed found one lower by over 0.1 eV for 29 (18%), by 1.12 eV at most, and only a higher one for 25. It found one for 1 of the 2 that had none.", "In 14 random cases with no spin in the narrower cells, VASP's r²SCAN+rVV10 gave the saddles' heights over their two ends within 0.008 eV of this program's on average (1.0% of their mean size), and 0.04 eV at worst."], "search": "The learned potential PET-MAD relaxed 68 starts, and then 32 changes to the lowest. Some were set aside, as it bonded to a spectator (38 starts); it broke up (1 start). Another learned potential relaxed the lowest again. DFT relaxed 4 of the proposed structures.", "reaction": "RuF3(g) → RuF3*", "its_energy_eV": {"covered": {"rev-vdW-DF2": -3.79, "r²SCAN+rVV10": -3.83, "optB88-vdW": -3.93, "RPBE": -1.98, "range": "1.95 eV, 58% of their mean size (0.14 eV without RPBE)", "signs": "agree"}, "clean": {"rev-vdW-DF2": -6.58, "r²SCAN+rVV10": -6.31, "optB88-vdW": -6.68, "RPBE": -5.61}}, "rise_from_the_clean_face_eV": {"rev-vdW-DF2": 2.79, "r²SCAN+rVV10": 2.48, "optB88-vdW": 2.75, "RPBE": 3.64, "range": "1.16 eV, 40% of their mean size (0.31 eV without RPBE)", "signs": "agree"}, "in_rev-vdW-DF2": {"bonded": "Ru to 4 Al and 1 Ru; F to 1 Al (×2)", "bonded_on_the_clean_face": "Ru to 4 Al and 1 Ru; F to 1 Al (×2)", "bonds_to_the_slab_Å": {"Ru1–Al(s)": [2.5, 2.55, 2.59, 2.74], "Ru1–Ru(s)": [2.91], "F2–Al(s)": [1.75], "F4–Al(s)": [1.76]}, "own_bonds_Å": {"Ru1–F2": 2.12, "Ru1–F3": 1.88, "Ru1–F4": 2.1}, "bader_charge_e": -2.26, "bader_charges_e": {"Ru1": -0.14, "F2": -0.8, "F3": -0.54, "F4": -0.79}, "work_function_eV": {"the_layer_alone": 6.3, "with_it": 6.56}, "to_the_nearest_spectators_Å": ["F2–F(l) 3.01", "F4–F(l) 3.08", "F4–F(l) 3.17"], "structure_Å": "Ru1 0.00 0.00 0.76; F2 2.05 0.51 0.95; F3 0.01 0.03 2.64; F4 -2.05 -0.45 0.96; Ru(s) 0.12 0.07 -2.14; Al(s) 0.58 -1.98 -0.64; Al(s) -0.34 2.07 -0.68; Al(s) 2.21 0.46 -0.80; Al(s) -2.04 -0.32 -0.80; F(l) 3.75 -1.97 0.77; F(l) -4.52 -2.26 0.64; F(l) -3.44 2.39 0.71"}, "doubts": ["Some of these results are doubtful; see the notes after them."], "notes_on_the_results": {"doubts": ["RuF3*, with the layer, moves an atom of the slab by about 0.95 Å, so it doesn't simply lie on the face as that was cut.", "In rev-vdW-DF2 1 of 2 starts of RuF3* on the clean face didn't stay as they were. The lowest of those became RuF2* + F*, 0.60 eV below the given state, which may be short-lived."]}, "run_times": ["a search for a fragment's layers with the learned potential PET-MAD (109 atoms): 2,915 s on 16 vCPUs (AMD EPYC).", "anneals by molecular dynamics, and relaxations with a learned potential, and not DFT (96 atoms): 116 s on one shared H100.", "relaxations with a learned potential, and not DFT, 2 runs (96 to 100 atoms): 2 s each on one shared H100.", "rev-vdW-DF2 relaxation of a slab in our DFT code, 9 runs (96 to 100 atoms): 59 to 565 s each on 16 vCPUs (AMD EPYC, Intel Xeon).", "rev-vdW-DF2 single point on a slab in our DFT code, with a search for lower electronic states, 4 runs (96 to 100 atoms): 20 to 387 s each on 16 vCPUs (AMD EPYC, Intel Xeon).", "a search for a fragment's poses with the learned potential PET-MAD (88 atoms): 507 s on 16 vCPUs (Intel Xeon).", "a search for a fragment's poses among spectators with the learned potential PET-MAD (100 atoms): 376 s on 16 vCPUs (AMD EPYC).", "r²SCAN+rVV10 single point on a slab in our DFT code, with a search for lower electronic states, 2 runs (96 to 100 atoms): 154 to 205 s each on 16 vCPUs (AMD EPYC).", "optB88-vdW single point on a slab in our DFT code, with a search for lower electronic states, 2 runs (96 to 100 atoms): 35 to 72 s each on 16 vCPUs (AMD EPYC).", "RPBE single point on a slab in our DFT code, with a search for lower electronic states, 2 runs (96 to 100 atoms): 29 to 43 s each on 16 vCPUs (AMD EPYC).", "rev-vdW-DF2 force constants of an adsorbate by finite differences in our DFT code (100 atoms): 417 s on 16 vCPUs (Intel Xeon)."]}